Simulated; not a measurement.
{"series": "Guests making the same hops into vacancies of amorphous Ti₃₅Al₁₅N₅₀, in which only the guest changes", "guest": "Mo", "host": "amorphous Ti₃₅Al₁₅N₅₀", "what": "One Mo atom on a site of Ti, hopping into a vacancy of that site's element beside it. A real glass needn't diffuse by vacancies, which can close up, above all when it's warm.", "method": "Plane-wave PAW DFT in our DFT code, in neutral cells at the host's own lattice, with a Gaussian smearing of 0.1 eV and no vibrational terms. r²SCAN relaxed the atoms to about 0.025 eV/Å, and ran climbing-image elastic bands to 0.06, at the one k-point (¼, ¼, ¼) and without the program's default test that a top has only one unstable direction. Its energies are single points with a search for lower electronic states, on a shifted 2×2×2 mesh, with a smooth cutoff centred on 510 eV, and are extrapolated to no smearing. PBEsol and RPBE have the same structures, scaled to the host's volume in that functional, with no relaxation or search of their own, so a very low barrier can come out negative. They start from r²SCAN's state, or for a foreign guest from V to Ni afresh, with a moment on it.", "search": "The learned potential PET-MAD-S 1.6 tried 24 random vacancies, each with up to three of its nearest like atoms. 23 stayed open at both ends of a hop with a barrier, and each took its easiest such hop. r²SCAN ran 12 of them for the host's own atom, and these are among those that it confirmed. So they aren't a fair sample of all its sites, and probably favour that atom over a guest. A guest starts from that atom's band. The potential also relaxed three bowed paths for it, and r²SCAN ran the lowest that went another way, if that was about as low. Other neighbours' hops, and the vacancy's way back round the guest, weren't tried.", "definitions": "The substitution energy is that of exchanging a host atom for the guest, with both elements as reservoirs. It and the binding count from any lower state to which the host relaxed once its atom was put back (host_settled_by_eV). A vacancy's formation energy is against its own element too. The binding is positive where the guest makes the vacancy cheaper to form. The barrier is the path's top over its start. The activation over the host's own atom is the guest's barrier, less that atom's on the same hop and less the binding. An element's reference is its crystal, relaxed in each functional: body-centred cubic Mo; hexagonal close-packed Ti. A rate is (kT/h) exp(−barrier/kT), with that prefactor assumed, for a guest that is already at the start. It ignores the hop back, and so is no rate of diffusion. Neighbours lie within 0.45 Å of the sum of the two covalent radii. Charges and volumes are Bader's, and are null where the program warned of unstable basins at or beside the guest, and for Be, whose charges proved erratic. Moments are Hirshfeld's, and in a host that is otherwise no magnet a small one on the cell alone may be an artefact. atoms_near lists those within 3.6 Å of the guest, by their x, y and z from it in Å. band is at the one k-point, and gives each image's distance of the guest from its start in Å, and its energy in eV. Of the other bands, an unfinished one was usually stopped as too high, so its top is no saddle, and one to no well ends under 0.05 eV below its top. band's_warnings are the program's own codes. estimated_change_at_a_relaxed_volume_eV comes from the pressures and the bulk modulus, and isn't included in any value.", "lab_check": "This sort of host hasn't been checked. In metallic glasses, changes between guests in the main method's mean activation over the host's own atom missed those in measured activation energies of diffusion by 105% of their size.", "known_errors": "Sites differ, and one guest's barriers in one host scatter by a median 60% of their mean. A missed path leaves a barrier too high. Twice as many bowed paths from another seed moved 48 barriers by a mean of 0.000 eV (0.0% of their mean size). Going from the one k-point to the mesh moved 1309 barriers of voids and vacancies by a mean of 0.05 eV (5% of their mean size), and a 3×3×3 mesh then moved 16 voids' barriers by a mean of 0.02 eV (1% of their mean size). VASP's r²SCAN, on the same structures, differed from 23 barriers by a mean of 0.005 eV (0.5% of their mean size). The test of a top's order left 13 voids' barriers unchanged, 12 of them in metallic glasses. Three more, in trial cells of nitrides, gave no comparison, as the repeat found a lower start. No larger cell was tried.", "the_host": {"cells": "3 periodic cells with no surface, chosen from four or five for a low energy and no strong Bragg peak, though so small a cell can be partly ordered or demixed. Learned potentials quenched them from the melt (NEP89, under 1 GPa, at about 400 K/ps; PET-MAD-S 1.6 at about 200 K/ps), with springs to keep hot anions from pairing. The learned PET-MAD-S 1.6 annealed each briefly and kept whichever of 430 or more local disturbances, swaps of unlike atoms among them, lowered it, and r²SCAN relaxed it to about zero stress. Such a glass can still settle further, and a deposited film can be more porous, less pure or crystalline.", "atoms_in_a_cell": {"Al": 18, "N": 60, "Ti": 42}, "in_r²SCAN_without_spin": {"density_g_cm3": 4.16, "one_cell's_rough_bulk_modulus_GPa": 170, "states_at_the_Fermi_level_per_eV_and_atom": 0.29, "mean_Bader_charges_e": {"Al": 2.34, "N": -1.94, "Ti": 1.77}}}, "over_the_hops": {"on_Ti_sites": {"substitution_energy_eV": {"count": 4, "mean": {"r²SCAN": 2.53, "PBEsol": 2.33, "RPBE": 2.3}, "r²SCAN's_range": [2.11, 3.13], "r²SCAN's_standard_error": 0.22, "methods'_agreement_beyond_0.05_eV": {"on_each_member's_sign": {"agree": 4, "disagree": 0}, "on_each_pair's_order": {"agree": 5, "disagree": 0, "too_close_to_tell": 1}}}, "binding_to_the_vacancy_eV": {"count": 3, "mean": {"r²SCAN": -0.06, "PBEsol": -0.04, "RPBE": -0.04}, "r²SCAN's_range": [-0.14, 0.06], "r²SCAN's_standard_error": 0.06, "methods'_agreement_beyond_0.05_eV": {"on_each_member's_sign": {"agree": 2, "disagree": 0, "too_close_to_tell": 1}, "on_each_pair's_order": {"agree": 2, "disagree": 0, "too_close_to_tell": 1}}}, "barrier_eV": {"count": 4, "mean": {"r²SCAN": 0.7, "PBEsol": 0.87, "RPBE": 0.77}, "r²SCAN's_range": [0.54, 0.88], "r²SCAN's_standard_error": 0.07, "methods'_agreement_beyond_0.05_eV": {"on_each_member's_sign": {"agree": 4, "disagree": 0}, "on_each_pair's_order": {"agree": 4, "disagree": 0, "too_close_to_tell": 2}}}, "activation_over_the_host's_own_atom_eV": {"count": 3, "mean": {"r²SCAN": 0.2, "PBEsol": 0.37, "RPBE": 0.29}, "r²SCAN's_range": [-0.11, 0.54], "r²SCAN's_standard_error": 0.19, "methods'_agreement_beyond_0.05_eV": {"on_each_member's_sign": {"agree": 2, "disagree": 1}, "on_each_pair's_order": {"agree": 2, "disagree": 0, "too_close_to_tell": 1}}}}}, "hops": [{"hop": 1, "cell": 1, "between_sites_of": "Ti", "doubts": ["Some of these results are doubtful; see the notes after them."], "barrier_eV": {"r²SCAN": 0.76, "PBEsol": 1.02, "RPBE": 0.89}, "end_over_start_eV": {"r²SCAN": -0.93, "PBEsol": -0.66, "RPBE": -1.05}, "substitution_energy_eV": {"r²SCAN": 2.36, "PBEsol": 2.27, "RPBE": 2.19}, "binding_to_the_vacancy_eV": {"r²SCAN": -0.09, "PBEsol": -0.11, "RPBE": -0.09}, "activation_over_the_host's_own_atom_eV": {"r²SCAN": 0.54, "PBEsol": 0.73, "RPBE": 0.61}, "barrier_of_the_host's_own_atom_eV": {"r²SCAN": 0.31, "PBEsol": 0.4, "RPBE": 0.37}, "vacancy's_formation_energy_with_no_guest_eV": {"r²SCAN": 3.22, "RPBE": 2.9}, "log10_of_the_hop's_rate_per_s": {"100 °C": {"r²SCAN": 2.7, "PBEsol": -0.9, "RPBE": 0.9, "spread": 3.6}, "400 °C": {"r²SCAN": 7.5, "PBEsol": 5.5, "RPBE": 6.5, "spread": 2.0}}, "in_r²SCAN": {"with_no_vacancy": {"distance_from_the_site_Å": 0.1, "neighbours": {"Al": {"count": 1, "shortest_Å": 3.15, "mean_Å": 3.15}, "N": {"count": 4, "shortest_Å": 2.08, "mean_Å": 2.11}, "Ti": {"count": 7, "shortest_Å": 2.69, "mean_Å": 2.94}}, "charge_e": 0.95, "volume_Å³": 17.5, "moment_μB": 0.0, "cell's_moment_μB": 0.3}, "at_the_start": {"neighbours": {"N": {"count": 4, "shortest_Å": 2.0, "mean_Å": 2.08}, "Ti": {"count": 6, "shortest_Å": 2.61, "mean_Å": 2.96}}, "charge_e": 1.24, "volume_Å³": 16.6, "moment_μB": 0.1, "cell's_moment_μB": 0.4, "atoms_near": "N -0.15 1.76 0.95; N 2.01 -0.13 0.36; N -0.88 -1.37 -1.36; N -0.70 -1.03 1.76; Ti 1.30 -1.22 1.91; Ti -1.33 -2.34 0.42; Ti -0.57 0.70 2.67; Ti 1.80 1.75 1.32; Al -0.43 -0.73 -3.13; Ti 2.97 1.09 -0.93; N 1.51 0.58 2.93; N -3.23 0.86 -0.82; N 0.62 0.77 -3.33; Ti 2.99 -1.79 -0.19"}, "at_the_top": {"neighbours": {"N": {"count": 5, "shortest_Å": 2.0, "mean_Å": 2.24}, "Ti": {"count": 5, "shortest_Å": 2.62, "mean_Å": 3.02}}, "charge_e": 1.41, "volume_Å³": 15.8, "moment_μB": 1.2, "cell's_moment_μB": 2.4, "moment's_size_in_each_method_μB": {"r²SCAN": 1.2, "PBEsol": 0.5, "RPBE": 0.9}, "atoms_near": "N 0.43 1.66 1.03; N -0.14 -1.61 -1.36; N -0.03 -1.12 1.82; N -2.12 0.57 -0.72; Ti -0.55 -2.52 0.47; N 2.62 -0.32 0.34; Ti 0.18 0.58 2.81; Ti 2.33 1.48 1.20; Ti 1.98 -1.34 1.92; Al 0.38 -0.93 -3.11; Al -1.93 -1.66 -2.15; N -2.50 -2.39 0.32; Al -1.70 1.26 -2.78; Ti -3.47 -0.63 0.06; N -0.52 2.75 -2.23; N 1.38 0.60 -3.27"}, "moving_most_across_the_top": "the guest", "at_the_end": {"neighbours": {"Al": {"count": 2, "shortest_Å": 2.94, "mean_Å": 3.05}, "N": {"count": 4, "shortest_Å": 1.86, "mean_Å": 1.95}, "Ti": {"count": 4, "shortest_Å": 2.75, "mean_Å": 3.01}}, "charge_e": 1.67, "volume_Å³": 14.9, "moment_μB": 0.1, "cell's_moment_μB": 0.7}, "jump_Å": 2.82, "neighbours_left_behind": 8, "other_atoms_that_moved_over_1_Å": ["N 1.1"], "band": [[0.0, 0.0], [0.2, 0.12], [0.8], [1.4, -0.11], [1.4, -0.3], [1.4, -0.31], [1.7, 0.28], [1.8, 0.38], [1.9, 0.25], [2.4, 0.22], [2.8, -0.87]], "moved_with_spin": false, "rise_in_the_cell's_pressure_from_start_to_top_GPa": -0.02, "estimated_change_at_a_relaxed_volume_eV": {"barrier": 0.0}}, "notes_on_the_results": {"doubts": ["The single points' electronic states put r²SCAN's barrier about 0.2 eV lower than those in which the atoms were moved."]}}, {"hop": 2, "cell": 1, "between_sites_of": "Ti", "barrier_eV": {"r²SCAN": 0.88, "PBEsol": 1.26, "RPBE": 0.92}, "end_over_start_eV": {"r²SCAN": -0.42, "PBEsol": -0.49, "RPBE": -0.45}, "substitution_energy_eV": {"r²SCAN": 2.11, "PBEsol": 1.83, "RPBE": 1.87}, "binding_to_the_vacancy_eV": {"r²SCAN": 0.06, "PBEsol": 0.07, "RPBE": 0.05}, "activation_over_the_host's_own_atom_eV": {"r²SCAN": -0.11, "PBEsol": 0.21, "RPBE": 0.07}, "barrier_of_the_host's_own_atom_eV": {"r²SCAN": 0.92, "PBEsol": 0.98, "RPBE": 0.81}, "log10_of_the_hop's_rate_per_s": {"100 °C": {"r²SCAN": 1.0, "PBEsol": -4.1, "RPBE": 0.4, "spread": 5.1}, "400 °C": {"r²SCAN": 6.6, "PBEsol": 3.7, "RPBE": 6.2, "spread": 2.9}}, "in_r²SCAN": {"with_no_vacancy": {"distance_from_the_site_Å": 0.1, "neighbours": {"Al": {"count": 2, "shortest_Å": 2.5, "mean_Å": 2.68}, "N": {"count": 4, "shortest_Å": 1.98, "mean_Å": 2.14}, "Ti": {"count": 5, "shortest_Å": 2.86, "mean_Å": 2.99}}, "charge_e": null, "moment_μB": 0.0, "cell's_moment_μB": 1.0}, "at_the_start": {"neighbours": {"Al": {"count": 2, "shortest_Å": 2.45, "mean_Å": 2.65}, "N": {"count": 4, "shortest_Å": 1.99, "mean_Å": 2.15}, "Ti": {"count": 4, "shortest_Å": 2.93, "mean_Å": 2.99}}, "charge_e": 0.53, "volume_Å³": 19.8, "moment_μB": 0.0, "atoms_near": "N 1.65 -1.09 -0.24; N -0.23 0.97 -1.74; N 1.05 0.43 1.91; N -1.30 1.74 0.94; Al -1.42 -1.99 -0.15; Al 2.63 -0.29 1.05; Ti -0.65 2.75 -0.76; Ti -0.86 0.90 2.70; Ti 1.00 -2.48 -1.32; Ti -0.65 -0.62 -2.93"}, "at_the_top": {"neighbours": {"Al": {"count": 2, "shortest_Å": 2.54, "mean_Å": 2.61}, "N": {"count": 4, "shortest_Å": 2.06, "mean_Å": 2.27}, "Ti": {"count": 4, "shortest_Å": 2.51, "mean_Å": 2.97}}, "charge_e": 0.32, "volume_Å³": 20.5, "moment_μB": 0.0, "atoms_near": "N -0.86 1.40 -1.24; N 1.53 -1.43 0.55; N 0.50 0.75 2.13; Ti 0.41 -2.38 -0.68; N 0.53 -0.99 -2.29; Al -2.04 -1.42 0.54; Al 2.14 -0.07 1.62; Ti -1.32 -0.23 -2.42; Ti -1.26 1.07 2.74; N 1.66 2.49 -1.57; Ti -1.38 3.08 -0.29; N -2.10 2.27 1.49; Al 2.13 2.79 0.32"}, "moving_most_across_the_top": "the guest", "at_the_end": {"neighbours": {"Al": {"count": 1, "shortest_Å": 3.12, "mean_Å": 3.12}, "N": {"count": 4, "shortest_Å": 1.94, "mean_Å": 2.02}, "Ti": {"count": 5, "shortest_Å": 2.58, "mean_Å": 2.93}}, "charge_e": 1.36, "volume_Å³": 15.3, "moment_μB": 0.2, "cell's_moment_μB": 0.8}, "jump_Å": 2.22, "neighbours_left_behind": 4, "other_atoms_that_moved_over_1_Å": ["Ti 1.6"], "band": [[0.0, 0.0], [0.0, -0.04], [0.3, 0.16], [0.9, 0.89], [1.5, 0.84], [2.2, 0.37], [2.3, 0.34], [2.3, 0.07], [2.2, -0.15], [2.2, -0.4]], "band's_warnings": ["neb_end_point"], "moved_with_spin": false, "rise_in_the_cell's_pressure_from_start_to_top_GPa": 0.67, "estimated_change_at_a_relaxed_volume_eV": {"barrier": 0.0}}, "notes_on_the_results": {"doubts": ["At the end, a host atom lies over 1 Å from its place in the hop of the host's own atom."]}}, {"hop": 3, "cell": 2, "between_sites_of": "Ti", "barrier_eV": {"r²SCAN": 0.64, "PBEsol": 0.81, "RPBE": 0.64}, "end_over_start_eV": {"r²SCAN": -0.67, "PBEsol": -0.43, "RPBE": -0.61}, "substitution_energy_eV": {"r²SCAN": 2.5, "PBEsol": 2.28, "RPBE": 2.26}, "binding_to_the_vacancy_eV": {"r²SCAN": -0.14, "PBEsol": -0.09, "RPBE": -0.08}, "activation_over_the_host's_own_atom_eV": {"r²SCAN": 0.16, "PBEsol": 0.18, "RPBE": 0.2}, "barrier_of_the_host's_own_atom_eV": {"r²SCAN": 0.62, "PBEsol": 0.72, "RPBE": 0.52}, "vacancy's_formation_energy_with_no_guest_eV": {"r²SCAN": 2.84, "PBEsol": 3.07, "RPBE": 2.36}, "log10_of_the_hop's_rate_per_s": {"100 °C": {"r²SCAN": 4.2, "PBEsol": 2.0, "RPBE": 4.2, "spread": 2.2}, "400 °C": {"r²SCAN": 8.4, "PBEsol": 7.1, "RPBE": 8.3, "spread": 1.3}}, "in_r²SCAN": {"with_no_vacancy": {"distance_from_the_site_Å": 0.0, "neighbours": {"N": {"count": 6, "shortest_Å": 2.0, "mean_Å": 2.18}, "Ti": {"count": 7, "shortest_Å": 2.51, "mean_Å": 2.81}}, "charge_e": 1.44, "volume_Å³": 12.1, "moment_μB": 0.0, "cell's_moment_μB": 1.8}, "at_the_start": {"neighbours": {"N": {"count": 6, "shortest_Å": 1.97, "mean_Å": 2.17}, "Ti": {"count": 6, "shortest_Å": 2.54, "mean_Å": 2.77}}, "charge_e": 1.57, "volume_Å³": 12.3, "moment_μB": 0.1, "cell's_moment_μB": 0.7, "atoms_near": "N 0.88 1.33 -1.14; N -1.11 1.49 0.76; N -1.52 -0.62 -1.31; N 0.56 -2.02 -0.30; N -1.69 -0.88 1.45; N 1.33 0.97 1.77; Ti -0.52 0.35 2.47; Ti -0.52 0.81 -2.52; Ti 0.53 2.64 0.50; Ti -1.47 -2.33 0.23; Ti -2.88 0.39 0.31; Ti -0.12 -2.08 -2.11; Al 3.04 0.57 0.96; N 0.56 -0.69 -3.38; N 0.37 -1.57 3.13"}, "at_the_top": {"neighbours": {"Al": {"count": 1, "shortest_Å": 2.85, "mean_Å": 2.85}, "N": {"count": 6, "shortest_Å": 1.97, "mean_Å": 2.23}, "Ti": {"count": 6, "shortest_Å": 2.61, "mean_Å": 2.92}}, "charge_e": 1.51, "volume_Å³": 12.8, "moment_μB": 0.0, "cell's_moment_μB": 0.4, "atoms_near": "N -0.15 -1.94 -0.27; N 0.34 1.63 -1.12; N 2.19 -0.39 -0.26; N -1.61 1.49 0.69; N 0.79 1.16 1.90; N -2.20 -0.47 -1.12; Ti -1.12 0.37 2.33; Ti -1.10 0.93 -2.28; Ti -0.09 2.81 0.45; Al 2.48 0.64 1.26; Ti -2.10 -1.98 0.40; Ti -0.87 -1.96 -2.08; N -2.55 -0.72 1.71; N -0.16 -0.53 -3.28; Ti -3.40 0.58 0.42; N -0.28 -1.46 3.17"}, "moving_most_across_the_top": "the guest", "at_the_end": {"neighbours": {"Al": {"count": 1, "shortest_Å": 3.17, "mean_Å": 3.17}, "N": {"count": 4, "shortest_Å": 1.89, "mean_Å": 1.97}, "Ti": {"count": 6, "shortest_Å": 2.86, "mean_Å": 3.12}}, "charge_e": 1.67, "volume_Å³": 14.4, "moment_μB": 0.2, "cell's_moment_μB": 0.2}, "jump_Å": 2.99, "neighbours_left_behind": 9, "other_atoms_that_moved_over_1_Å": ["N 1.4"], "band": [[0.0, 0.0], [0.2, 0.18], [0.3, 0.59], [0.7, 0.69], [1.2, 0.09], [1.3, 0.46], [1.7, 0.46], [2.3, 0.01], [2.7, -0.58], [2.9, -0.58], [3.0, -0.64]], "moved_with_spin": false, "rise_in_the_cell's_pressure_from_start_to_top_GPa": 0.07, "estimated_change_at_a_relaxed_volume_eV": {"barrier": 0.0}}}, {"hop": 4, "cell": 3, "between_sites_of": "Ti", "no_binding": "The guest's places with and without the vacancy are 1.4 Å apart, so the difference between two sites might count as binding.", "doubts": ["Some of these results are doubtful; see the notes after them."], "barrier_eV": {"r²SCAN": 0.54, "PBEsol": 0.4, "RPBE": 0.62}, "end_over_start_eV": {"r²SCAN": -0.61, "PBEsol": -0.91, "RPBE": -0.65}, "substitution_energy_eV": {"r²SCAN": 3.13, "PBEsol": 2.94, "RPBE": 2.88}, "barrier_of_the_host's_own_atom_eV": {"r²SCAN": 0.59, "PBEsol": 0.45, "RPBE": 0.56}, "vacancy's_formation_energy_with_no_guest_eV": {"r²SCAN": 2.75, "PBEsol": 3.31, "RPBE": 2.3}, "log10_of_the_hop's_rate_per_s": {"100 °C": {"r²SCAN": 5.6, "PBEsol": 7.5, "RPBE": 4.6, "spread": 2.9}, "400 °C": {"r²SCAN": 9.1, "PBEsol": 10.1, "RPBE": 8.5, "spread": 1.6}}, "in_r²SCAN": {"with_no_vacancy": {"distance_from_the_site_Å": 0.4, "neighbours": {"Al": {"count": 3, "shortest_Å": 2.73, "mean_Å": 2.81}, "N": {"count": 6, "shortest_Å": 2.1, "mean_Å": 2.2}, "Ti": {"count": 3, "shortest_Å": 2.6, "mean_Å": 2.76}}, "charge_e": 1.44, "volume_Å³": 12.2, "moment_μB": 0.8, "cell's_moment_μB": 2.6, "moment's_size_in_each_method_μB": {"r²SCAN": 0.8, "PBEsol": 0.3, "RPBE": 0.6}}, "at_the_start": {"neighbours": {"Al": {"count": 2, "shortest_Å": 2.83, "mean_Å": 2.98}, "N": {"count": 4, "shortest_Å": 1.87, "mean_Å": 1.96}, "Ti": {"count": 3, "shortest_Å": 2.91, "mean_Å": 3.2}}, "charge_e": 1.84, "volume_Å³": 13.9, "moment_μB": 0.9, "cell's_moment_μB": 0.8, "moment's_size_in_each_method_μB": {"r²SCAN": 0.9, "PBEsol": 0.0, "RPBE": 0.6}, "atoms_near": "N -0.79 -1.46 -0.86; N -0.65 1.65 -0.65; N 1.89 0.63 0.02; N 0.51 -0.15 2.01; Al 1.73 1.33 1.80; Ti 1.39 2.44 -0.73; Ti -0.16 -1.14 -2.88; Al -2.65 -1.21 -1.11; Al -1.77 2.66 0.47; N -1.78 1.74 2.11; N -3.25 -0.07 0.28; Al -0.90 -0.75 3.16; N 1.62 -2.36 -1.94; N 1.35 3.05 1.20; Ti -1.02 2.38 -2.47; N 0.11 -3.54 0.53; Ti 0.15 -3.28 -1.44; Ti 1.70 -1.58 2.74"}, "at_the_top": {"neighbours": {"Al": {"count": 1, "shortest_Å": 3.02, "mean_Å": 3.02}, "N": {"count": 6, "shortest_Å": 1.98, "mean_Å": 2.21}, "Ti": {"count": 6, "shortest_Å": 2.96, "mean_Å": 3.2}}, "charge_e": 1.82, "volume_Å³": 13.2, "moment_μB": 1.4, "cell's_moment_μB": 1.3, "moment's_size_in_each_method_μB": {"r²SCAN": 1.4, "PBEsol": 0.0, "RPBE": 1.0}, "atoms_near": "N -1.39 -1.19 -0.75; N 1.78 1.15 0.13; N 0.30 0.37 2.06; N -0.78 1.91 -0.57; N 1.08 -1.22 -1.63; N 0.07 -2.50 0.74; Ti -0.17 -2.67 -1.27; Ti -0.50 -0.60 -2.86; Al 1.49 1.84 1.88; Ti 1.13 2.86 -0.57; Ti -1.85 -2.37 1.09; Al -3.05 -0.50 -1.08; Ti 1.45 -1.05 2.84; Al -1.14 -0.15 3.20; Ti 3.33 0.92 -0.84; N -3.52 0.48 0.47"}, "moving_most_across_the_top": "the guest", "at_the_end": {"neighbours": {"Al": {"count": 1, "shortest_Å": 3.09, "mean_Å": 3.09}, "N": {"count": 6, "shortest_Å": 2.05, "mean_Å": 2.18}, "Ti": {"count": 7, "shortest_Å": 2.67, "mean_Å": 2.99}}, "charge_e": 1.44, "volume_Å³": 12.7, "moment_μB": 0.1, "cell's_moment_μB": 0.5}, "jump_Å": 1.98, "neighbours_left_behind": 4, "other_atoms_that_moved_over_1_Å": [], "band": [[0.0, 0.0], [0.4, 0.2], [0.6, 0.19], [0.6, 0.57], [1.2, -0.01], [1.9, -0.37], [2.0, -0.57], [2.0, -0.69]], "moved_with_spin": false, "rise_in_the_cell's_pressure_from_start_to_top_GPa": -0.44, "estimated_change_at_a_relaxed_volume_eV": {"barrier": 0.01}}, "notes_on_the_results": {"doubts": ["The guest's searched moment is over 1 μB from its moment under the settings in which the atoms were moved."]}}], "run_times": ["r²SCAN relaxations and elastic bands in our DFT code, for a hop into a vacancy, 8 runs (119 atoms): 33 to 60 s each on one H200.", "searches for lower electronic states, and single points in r²SCAN, PBEsol and RPBE, in our DFT code, 14 runs (119 to 120 atoms): 34 to 160 s each on one H200.", "a search for paths on the learned potential PET-MAD-S 1.6, 4 runs (119 atoms): 1,129 to 1,372 s each on 4 vCPUs (AMD EPYC).", "r²SCAN relaxations in our DFT code, of a guest on the host's site, 4 runs (120 atoms): 103 to 216 s each on 8 vCPUs (AMD EPYC, Intel Xeon).", "r²SCAN relaxation of an element's crystal in our DFT code, 2 runs (1 to 2 atoms): 9 to 12 s each on 8 vCPUs (AMD EPYC).", "PBEsol relaxation of an element's crystal in our DFT code, 2 runs (1 to 2 atoms): 7 to 8 s each on 8 vCPUs (AMD EPYC).", "RPBE relaxation of an element's crystal in our DFT code, 2 runs (1 to 2 atoms): 6 to 8 s each on 8 vCPUs (AMD EPYC).", "searches for lower electronic states, and single points in r²SCAN, PBEsol and RPBE, in our DFT code (120 atoms): 42 s on one H100."]}